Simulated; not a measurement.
{"formula": "MnSn2SbO8", "space_group": "Cmmm", "property": "electric field gradients and quadrupole couplings", "method": {"name": "r²SCAN+U (U = 1.7 eV on Mn)", "program": "dft", "known_error": "In our tests on 74 crystals, none a known magnet or with a U, 83 quadrupole couplings lay typically 10% from the measured ones, but small ones can be far off, and in four salts with nearly degenerate d orbitals Fe's Mössbauer splittings were mostly 1.6 to 3 times too large."}, "notes": ["The gradients are for atoms at rest. Vzz is the tensor's principal value of largest size. A coupling is the size of eQVzz/h, for the isotope's tabulated quadrupole moment Q (Stone, IAEA, INDC(NDS)-0833, 2021). A site's number counts its element's sites in the structure's order.", "Spin–orbit coupling is left out, which can move the gradients at and beside Sn and Sb. In our tests it moved some heavy elements' by next to nothing, and Bi's in Bi₂Se₃ by over half.", "The gradients are those of the magnetic state, whose order, uneven filling of the orbitals or slight distortion can give a site a gradient or an asymmetry that the structure's symmetry forbids. Where it makes a site's atoms differ, the largest is given. An NQR line leaves out the hyperfine field of that order, which would split it.", "The remaining notes are on the crystal's structure and ground state.", "In our tests on oxides, the gap in r²SCAN with a U missed measured ones by 0.5 eV on average, and was about as often too wide as too narrow.", "r²SCAN+U can choose the wrong magnetic order, or give one to a crystal that really has none."], "caution": "The crystal's structure or ground state is in some doubt; see the notes after the results.", "structure": {"cell": {"a": 6.518, "b": 6.628, "c": 6.387}, "sites": [["Mn", "2a", 0, 0, 0], ["Sn", "4l", 0, 0.5, 0.2464], ["Sb", "2d", 0, 0, 0.5], ["O", "4g", 0.2959, 0, 0], ["O", "4h", 0.3023, 0, 0.5], ["O", "8n", 0, 0.1915, 0.2607]], "relaxed_in": "r²SCAN+U (U = 1.7 eV on Mn)", "starting_structure": "a calculated one from the Alexandria database"}, "values": {"sites": {"Mn": {"Vzz_1e21_V_per_m2": 7.19, "asymmetry": 0.02, "isotope": "55Mn", "quadrupole_coupling_size_MHz": 57.4, "highest_NQR_line_MHz": 17.2}, "Sn": {"Vzz_1e21_V_per_m2": 6.17, "asymmetry": 0.16}, "Sb": {"Vzz_1e21_V_per_m2": -3.2, "asymmetry": 0.14, "Vzz_axis": "along c", "isotope": "121Sb", "quadrupole_coupling_size_MHz": 42.0, "highest_NQR_line_MHz": 12.5}, "O1": {"Vzz_1e21_V_per_m2": -11.0, "asymmetry": 0.25, "isotope": "17O", "quadrupole_coupling_size_MHz": 6.79, "highest_NQR_line_MHz": 2.01}, "O2": {"Vzz_1e21_V_per_m2": -11.0, "asymmetry": 0.42, "isotope": "17O", "quadrupole_coupling_size_MHz": 6.83, "highest_NQR_line_MHz": 1.98}, "O3": {"Vzz_1e21_V_per_m2": -10.5, "asymmetry": 0.8, "isotope": "17O", "quadrupole_coupling_size_MHz": 6.48, "highest_NQR_line_MHz": 1.77}}}, "ground_state": {"method": "r²SCAN+U", "program": "dft", "energy_above_hull_meV_per_atom": 18, "magnetic_order": "antiferromagnetic"}, "notes_on_the_results": {"notes": ["By Löwdin's projections, Sb's p orbital along the axis of Vzz holds 0.58 electrons, and the two across it 0.58 each on average. These counts move charge from anions to cations, so they compare only between sites with like neighbours, and to about 0.03 electron. In our tests an imbalance of under 0.2 electron followed the gradient poorly.", "The remaining notes are on the crystal's structure and ground state.", "The electrons with a U may settle in several states, and this is the lowest that a search found in this cell."]}, "run_times": {"this_property": ["r²SCAN+U single point with electric field gradients (24 atoms, 128 k-points, spin-polarised): 23 s on 16 vCPUs (AMD EPYC).", "r²SCAN+U single point (24 atoms, 128 k-points, spin-polarised): 25 s on 16 vCPUs (AMD EPYC).", "Together these used 13 vCPU-minutes."]}}